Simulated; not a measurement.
{"formula": "Sr2NdCu2GaO7", "space_group": "Ima2", "property": "electric field gradients and quadrupole couplings", "method": {"name": "r²SCAN+U (U = 3 eV on Cu)", "program": "our DFT code", "known_error": "In our tests on 74 crystals, none a known magnet or with a U, 83 quadrupole couplings lay typically 10% from the measured ones, but small ones can be far off, and in four salts with nearly degenerate d orbitals Fe's Mössbauer splittings were mostly 1.6 to 3 times too large."}, "notes": ["The gradients are for atoms at rest. Vzz is the tensor's principal value of largest size. A coupling is the size of eQVzz/h, for the isotope's tabulated quadrupole moment Q (Stone, IAEA, INDC(NDS)-0833, 2021). A site's number counts its element's sites in the structure's order.", "The gradients are those of the magnetic state, whose order, uneven filling of the orbitals or slight distortion can give a site a gradient or an asymmetry that the structure's symmetry forbids. Where it makes a site's atoms differ, the largest is given. An NQR line leaves out the hyperfine field of that order, which would split it.", "Any hyperfine field from the 4f moments of Nd is left out.", "The remaining notes are on the crystal's structure and ground state.", "Nd is calculated as trivalent, with its 4f electrons held in the core, so their moment and levels are left out. Its PAW file is pslibrary's, regenerated with an added f projector that was set by agreement with VASP.", "In our tests on ten oxides and oxychlorides of divalent Cu, the gap in r²SCAN with a U missed measured ones by 0.4 eV on average, and was from 1.0 too narrow to 0.4 too wide.", "r²SCAN+U can choose the wrong magnetic order, or give one to a crystal that really has none."], "caution": "The crystal's structure or ground state is in some doubt; see the notes after the results.", "values": {"sites": {"Sr": {"Vzz_1e21_V_per_m2": -3.25, "asymmetry": 0.73, "isotope": "87Sr", "quadrupole_coupling_size_MHz": 24.0, "highest_NQR_line_MHz": 3.82}, "Nd": {"Vzz_1e21_V_per_m2": null}, "Cu": {"Vzz_1e21_V_per_m2": -11.3, "asymmetry": 0.04, "Vzz_axis": "along a", "isotope": "63Cu", "quadrupole_coupling_size_MHz": 60.0, "highest_NQR_line_MHz": 30.0}, "Ga": {"Vzz_1e21_V_per_m2": -9.14, "asymmetry": 0.13, "isotope": "69Ga", "quadrupole_coupling_size_MHz": 37.8, "highest_NQR_line_MHz": 19.0}, "O1": {"Vzz_1e21_V_per_m2": 7.02, "asymmetry": 0.79, "isotope": "17O", "quadrupole_coupling_size_MHz": 4.35, "highest_NQR_line_MHz": 1.19}, "O2": {"Vzz_1e21_V_per_m2": 9.86, "asymmetry": 0.31, "isotope": "17O", "quadrupole_coupling_size_MHz": 6.1, "highest_NQR_line_MHz": 1.8}, "O3": {"Vzz_1e21_V_per_m2": 9.94, "asymmetry": 0.34, "isotope": "17O", "quadrupole_coupling_size_MHz": 6.15, "highest_NQR_line_MHz": 1.81}, "O4": {"Vzz_1e21_V_per_m2": 7.2, "asymmetry": 0.19, "isotope": "17O", "quadrupole_coupling_size_MHz": 4.45, "highest_NQR_line_MHz": 1.33}}}, "structure": {"cell": {"a": 22.952, "b": 5.552, "c": 5.443}, "sites": [["Sr", "8c", 0.1522, 0.0177, 0], ["Nd", "4a", 0, 0, 0.0037], ["Cu", "8c", 0.0769, 0.501, 0.004], ["Ga", "4b", 0.25, 0.5709, 0.9649], ["O", "4b", 0.25, 0.6248, 0.6206], ["O", "8c", 0.0659, 0.2479, 0.2525], ["O", "8c", 0.0685, 0.7506, 0.7549], ["O", "8c", 0.1773, 0.0475, 0.5293]], "relaxed_in": "r²SCAN+U (U = 3 eV on Cu)", "starting_structure": "a calculated one from the Materials Project"}, "ground_state": {"method": "r²SCAN+U", "program": "our DFT code", "energy_above_hull_meV_per_atom": 0, "magnetic_order_without_4f_moments": "antiferromagnetic"}, "notes_on_the_results": {"notes": ["In 10²¹ V/m², Vzz comes out as −8.98 (asymmetry 0.19) at Nd. That isn't given as a value, since the 4f electrons are frozen as a round shell, which leaves out their own gradient.", "Among the atoms of Cu, Vzz lies along 4 different directions.", "By Löwdin's projections, Cu's d orbitals hold 9.32 electrons, and dxy + dx²−y² − (dxz + dyz)/2 − dz² is −0.55, with z along the axis of Vzz. These counts move charge from anions to cations, so they compare only between sites with like neighbours, and to about 0.03 electron. A positive imbalance makes Vzz more positive, but uneven p orbitals, which aren't counted, often outweigh it.", "The remaining notes are on the crystal's structure and ground state.", "The electrons with a U may settle in several states, and this is the lowest that a search found in this cell."]}, "run_times": {"this_property": ["Our DFT code, r²SCAN+U single point with electric field gradients (26 atoms, 147 k-points, spin-polarised): 91 s on 16 vCPUs (AMD EPYC).", "Our DFT code, r²SCAN+U single point (26 atoms, 147 k-points, spin-polarised): 1.8 min on 16 vCPUs (AMD EPYC).", "Together these used 53 vCPU-minutes."]}}